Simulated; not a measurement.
{"formula": "Mg2Au3Ga2", "space_group": "C2/m", "property": "relaxed structure and formation energy", "method": {"name": "r²SCAN", "program": "our DFT code", "known_error": "On alloys and other crystals with few anions or none in our tests, it missed measured formation enthalpies by 0.05 eV per atom and volumes by 1.5% on average. Its competing phases and elements may have used any of our builds. Put on one zero, their energies agreed within 0.13 meV per atom in nine of ten, but about one magnetic run in fifty ended in another state."}, "notes": ["A learned potential took the relaxation's first steps, and DFT finished it. No distortion of lower symmetry was looked for, except any that an order of spins or orbitals brings, so the crystal may be unstable against one.", "The values with spin–orbit coupling rest on a further run, with no atom moved. All the others leave it out. In our tests on six compounds, our DFT code and VASP differed by 0.01 eV per atom on average in the coupling's effect on the formation energy.", "The hull is built from a list of measured and predicted phases of these elements, in the same method. Most of those were relaxed by a learned potential and then loosely by DFT, which in a few left the potential's cell as it was.", "In our tests the cohesive energies of 22 transition metals missed by 0.4 eV per atom on average, and a compound carries its elements' errors in proportion.", "The states at the Fermi level are averaged over about 0.1 eV.", "A label such as Au1 counts that element's sites, in the structure's order.", "The formation energy is relative to hcp Mg, fcc Au and α-Ga.", "Our list of phases has no other structure of this formula, so none was compared."], "values": {"formation_energy_eV_per_atom": -0.356, "energy_above_hull_meV_per_atom": 90, "cohesive_energy_eV_per_atom": 3.12, "band_gap_eV": 0.0, "states_at_fermi_level_per_eV_per_atom": 0.24, "unenhanced_sommerfeld_coefficient_mJ_per_K2_per_mol_of_atoms": 0.57, "density_g_per_cm3": 9.9, "volume_Å3_per_atom": 18.66, "magnetic_order": "none", "formation_energy_with_spin_orbit_eV_per_atom": -0.368, "band_gap_with_spin_orbit_eV": 0.0, "states_at_fermi_level_with_spin_orbit_per_eV_per_atom": 0.25, "dimensions_of_bonding": 3, "is_polar": false, "nearest_neighbours_Å": {"Au–Ga": 2.62, "Mg–Au": 2.72}, "neighbours": {"Mg": "5 Au at 2.72 to 2.93 Å, 3 Ga (2 at 2.94 and 1 at 3.35 Å) and 3 Mg (1 at 3.08 and 2 at 3.16 Å)", "Au1": "6 Ga (2 at 2.62 and 4 at 3.02 Å), 2 Mg at 2.93 Å and 4 Au at 2.99 Å [distorted cuboctahedron]", "Au2": "4 Ga (1 at 2.62, 2 at 2.73 and 1 at 3.25 Å), 4 Mg (1 at 2.72, 2 at 2.75 and 1 at 2.81 Å) and 2 Au at 2.99 Å", "Ga": "7 Au at 2.62 to 3.25 Å, 3 Mg (2 at 2.94 and 1 at 3.35 Å) and 2 Ga at 3.31 Å"}, "lowest_mixture_of_other_formulas": [{"formula": "MgAu", "space_group": "Pm-3m", "share_of_atoms": 0.571, "formation_energy_eV_per_atom": -0.61, "structure_is_from": "the Materials Project"}, {"formula": "AuGa2", "space_group": "Fm-3m", "share_of_atoms": 0.429, "formation_energy_eV_per_atom": -0.225, "structure_is_from": "the Materials Project"}], "energy_above_that_mixture_meV_per_atom": 90}, "structure": {"cell": {"a": 8.081, "b": 4.323, "c": 8.355, "beta": 116.49}, "sites": [["Mg", "4i", 0.1026, 0, 0.383], ["Au", "2a", 0, 0, 0], ["Au", "4i", 0.2837, 0, 0.7461], ["Ga", "4i", 0.3616, 0, 0.1626]], "relaxed_in": "r²SCAN", "before_relaxation": {"source": "a calculated one from the Alexandria database", "space_group": "C2/m", "cell": {"a": 7.855, "b": 4.43, "c": 8.216, "beta": 109.37}, "sites": [["Mg", "4i", 0.1219, 0, 0.3828], ["Au", "2a", 0, 0, 0], ["Au", "4i", 0.2494, 0, 0.7355], ["Ga", "4i", 0.3786, 0, 0.1405]]}}, "notes_on_the_results": {"notes": ["No lower state came from starting with parallel spins."]}, "run_times": {"relaxation_and_ground_state": ["The learned potential PET-MAD, first guess at the structure, which DFT may not use (7 atoms): 10 s on 4 vCPUs (AMD EPYC).", "Our DFT code, r²SCAN single point, 4 runs (7 atoms): from 8 s (256 k-points, light settings) to 19 s (256 k-points, spin-polarised, light settings) on 4 vCPUs, summing to 47 s.", "Our DFT code, r²SCAN single point (7 atoms, 720 k-points): 8 s on 16 vCPUs (AMD EPYC).", "Our DFT code, r²SCAN relaxation, 2 runs (7 atoms): 13 s (288 k-points, 8 steps) and 19 s (720 k-points, 6 steps) on 16 vCPUs (AMD EPYC).", "Our DFT code, r²SCAN single point with band energies (7 atoms, 375 k-points, bands at 458 k-points): 9 s on 16 vCPUs (AMD EPYC).", "Our DFT code, r²SCAN single point with density of states (7 atoms, 192 k-points, 1,536-point k-mesh for the density of states): 13 s on 16 vCPUs (AMD EPYC).", "Our DFT code, r²SCAN+SOC single point with density of states (7 atoms, 192 k-points, 1,536-point k-mesh for the density of states): 27 s on 16 vCPUs (AMD EPYC).", "Together these used 28 vCPU-minutes."]}}